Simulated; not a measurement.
{"conductor": "Rh (fcc)", "boundary": "Σ13 (111) twist boundary", "disorientation_deg": 27.8, "series": ["The resistance of grain boundaries in Rh (fcc): twist on (111)", "The resistance of the Σ13 (111) twist boundary in cubic conductors"], "method": "Landauer transmission at zero bias between two semi-infinite perfect crystals, from plane-wave PAW DFT in our DFT code, in r²SCAN, PBEsol and LAK (the meta-GGA of Lebeda, Aschebrock and Kümmel), all on one structure. The junction's potential comes from a slab of 299 atoms, with about 15 Å or more of each crystal, k-points that span 38 Å or more, a Gaussian smearing of 0.1 eV and no search for lower electronic states. Each crystal's potential comes from a bulk run of its own. The plane waves fade out smoothly around 450 eV in r²SCAN, 360 eV in PBEsol and 570 eV in LAK. The conductance per area, G, is averaged over the electrons' energies at 300 K, with the atoms at rest, and is summed over 304 inequivalent k-points in r²SCAN, which the program refined. With G₁ and G₂ the perfect crystals' ballistic conductances, the specific resistance is 1/G − (1/G₁ + 1/G₂)/2, a formula that takes the arriving electrons' directions to be randomised. 1 fΩ m² is 10⁻¹⁵ Ω m². In r²SCAN, PBEsol and LAK we left out the program's second self-consistent run, at 300 K and on refined k-points.", "structure_found_by": "The clean boundary is flat, ordered and at 0 K. 2,138 trials on interatomic potentials, ranked by the learned potential PET-MAD, proposed its forms. r²SCAN relaxed the best in a periodic bicrystal, whose boundaries are about 14 Å apart, and this is the lowest that ended soundly, or the simplest that ties with it. It was then set between two perfect crystals at r²SCAN's lattice, which were held at the offset of that bicrystal's grains, and r²SCAN relaxed the 20 Å between them again, in a slab with about 7 Å or more of each.", "tests": "On 15 ordered grain boundaries in 11 conductors, 25 Å of each crystal in the slab changed the resistance by at most 0.5%. Relaxing a region about 10 Å thicker around each of those boundaries changed its resistance by at most 2%. As a second code, SIESTA with TBtrans repeated 200 of our smaller ordered boundaries in PBEsol, on the same structures and by the same formula. Of those, 95 had a guest, and 183 were drawn at random. It gave no result on 2 more. Our DFT code's whole resistance differed from SIESTA's by a median 1.3%, and by at most 20%.", "lab_check": "This method missed its lab check. As a share of what measured polycrystals show for each boundary crossed, which is itself uncertain by up to twofold, the median resistance of clean coincidence boundaries was about 90% in Al, 20% in Cu and 20% in Ni. Against less certain measurements it was about 50% in Au and 80% in Mo. Aluminium's coherent twin resisted 9 times as much as in its one measurement, in each of two programs. Earlier studies by this method missed too, as real boundaries in bulk metals resisted more than the calculated ones.", "results": {"r²SCAN": {"specific_resistance_fOhm_m2": 0.294, "conductance_per_fOhm_m2": 1.34, "perfect_crystal's_ballistic_conductance_per_fOhm_m2": 2.21, "percent_of_channels_reflected": 39.3, "percent_that_must_reflect_for_want_of_a_channel_at_the_same_wavevector_of_this_cell": 3.0, "program's_estimate_of_the_k_sum's_error_in_the_conductance_percent": 0.6}, "PBEsol": {"specific_resistance_fOhm_m2": 0.298, "conductance_per_fOhm_m2": 1.328, "perfect_crystal's_ballistic_conductance_per_fOhm_m2": 2.2, "percent_of_channels_reflected": 39.5, "percent_that_must_reflect_for_want_of_a_channel_at_the_same_wavevector_of_this_cell": 3.0, "program's_estimate_of_the_k_sum's_error_in_the_conductance_percent": 0.6}, "LAK": {"specific_resistance_fOhm_m2": 0.289, "conductance_per_fOhm_m2": 1.357, "perfect_crystal's_ballistic_conductance_per_fOhm_m2": 2.23, "percent_of_channels_reflected": 39.2, "percent_that_must_reflect_for_want_of_a_channel_at_the_same_wavevector_of_this_cell": 2.0, "program's_estimate_of_the_k_sum's_error_in_the_conductance_percent": 0.9}}, "range_across_methods_as_percent_of_their_mean": 2.9, "resistivity_that_one_such_boundary_across_a_line_every_10_nm_would_add_uOhm_cm": {"r²SCAN": 2.94, "PBEsol": 2.98, "LAK": 2.89}, "copper_calculated_likewise": {"boundary": "Σ13 (111) twist boundary", "specific_resistance_fOhm_m2": {"r²SCAN": 0.115, "PBEsol": 0.117, "LAK": 0.117}, "this_boundary's_over_that": {"r²SCAN": 2.6, "PBEsol": 2.5, "LAK": 2.5}}, "the_boundary": {"about": "In r²SCAN, for the clean boundary in the periodic bicrystal. A bond joins atoms within 3.24 Å. An atom is disturbed if its neighbours lie, as a root mean square, over a tenth of the shortest bond from their places in either grain.", "lattice_constants_A": [3.801, 3.801, 3.801], "energy_J_m2": 0.673, "excess_volume_A3_per_A2": 0.11, "repeat's_area_A2": 81.3, "the_boundary's_plane_is": "no mirror or glide plane", "disturbed_atoms_per_nm2": 32.0, "net_bonds_missing_per_nm2": 11.1, "shortest_distances_A": {"bicrystal": {"Rh–Rh": 2.47}, "bulk": {"Rh–Rh": 2.69}}}, "its_electrons": {"method": "r²SCAN", "percent_reflected_at_0.15_eV_below_the_Fermi_level_at_it_and_0.15_eV_above": [39, 39, 40], "least_and_most_Bader_charge_e": {"between_the_crystals": {"Rh": [-0.04, 0.02]}, "in_the_lower_crystal": {"Rh": 0.0}}}, "structure": {"repeat_in_the_plane_A": [[9.6897, 0.0, 0.0], [4.8449, 8.3915, 0.0]], "lower_crystal": {"fills_the_heights_below_A": 3.347, "vectors_A": [[0.7454, -2.582, 0.0], [2.6088, -0.6455, 0.0], [1.118, -1.0758, 2.1943]], "atoms_A": [["Rh", 13.603, 7.423, 6.638]]}, "atoms_between_A": [["Rh", 7.64, 0.107, 4.45], ["Rh", 5.403, 7.855, 4.451], ["Rh", 8.012, 7.207, 4.449], ["Rh", 10.621, 6.562, 4.45], ["Rh", 3.54, 5.917, 4.45], ["Rh", 6.149, 5.271, 4.451], ["Rh", 8.759, 4.625, 4.451], ["Rh", 11.367, 3.98, 4.453], ["Rh", 4.284, 3.334, 4.452], ["Rh", 6.893, 2.689, 4.45], ["Rh", 9.502, 2.045, 4.453], ["Rh", 2.421, 1.397, 4.453], ["Rh", 5.03, 0.753, 4.45], ["Rh", 13.601, 7.423, 6.642], ["Rh", 4.657, 4.839, 6.643], ["Rh", 10.993, 8.068, 6.642], ["Rh", 11.739, 5.488, 6.645], ["Rh", 6.519, 6.778, 6.643], ["Rh", 9.13, 6.132, 6.642], ["Rh", 7.268, 4.196, 6.642], ["Rh", 5.403, 2.257, 6.642], ["Rh", 2.795, 2.901, 6.648], ["Rh", 8.009, 1.613, 6.645], ["Rh", 3.54, 0.32, 6.645], ["Rh", 9.877, 3.552, 6.648], ["Rh", 0.927, 0.968, 6.648], ["Rh", 5.023, 6.349, 8.829], ["Rh", 5.776, 3.757, 8.828], ["Rh", 7.643, 5.705, 8.828], ["Rh", 10.992, 2.473, 8.835], ["Rh", 12.108, 6.993, 8.841], ["Rh", 3.163, 4.411, 8.841], ["Rh", 10.248, 5.057, 8.841], ["Rh", 8.384, 3.115, 8.841], ["Rh", 9.127, 0.537, 8.841], ["Rh", 3.913, 1.826, 8.841], ["Rh", 9.504, 7.638, 8.841], ["Rh", 6.895, 8.285, 8.84], ["Rh", 6.52, 1.18, 8.841], ["Rh", 6.147, 5.27, 10.989], ["Rh", 4.287, 3.333, 11.02], ["Rh", 8.754, 4.628, 11.02], ["Rh", 5.4, 7.849, 11.02], ["Rh", 3.534, 5.916, 11.03], ["Rh", 6.895, 2.684, 11.031], ["Rh", 11.35, 3.981, 11.032], ["Rh", 8.012, 7.21, 11.031], ["Rh", 9.506, 2.029, 11.033], ["Rh", 2.429, 1.408, 11.032], ["Rh", 10.633, 6.565, 11.043], ["Rh", 7.627, 0.116, 11.044], ["Rh", 5.025, 0.737, 11.044], ["Rh", 5.4, 2.256, 13.157], ["Rh", 13.6, 7.422, 13.157], ["Rh", 9.13, 6.13, 13.157], ["Rh", 7.245, 4.212, 13.186], ["Rh", 4.68, 4.847, 13.185], ["Rh", 6.513, 6.748, 13.185], ["Rh", 9.833, 3.538, 13.192], ["Rh", 2.804, 2.943, 13.194], ["Rh", 0.959, 0.937, 13.195], ["Rh", 11.742, 5.453, 13.26], ["Rh", 3.507, 0.332, 13.26], ["Rh", 8.035, 1.631, 13.264], ["Rh", 10.991, 8.067, 13.309], ["Rh", 6.138, 5.265, 15.437], ["Rh", 3.499, 4.607, 15.48], ["Rh", 8.025, 3.307, 15.484], ["Rh", 6.888, 7.879, 15.484], ["Rh", 2.794, 1.996, 15.55], ["Rh", 9.823, 1.401, 15.55], ["Rh", 10.638, 4.003, 15.552], ["Rh", 7.236, 0.728, 15.56], ["Rh", 4.673, 0.092, 15.56], ["Rh", 11.348, 6.581, 15.559], ["Rh", 5.391, 2.682, 15.588], ["Rh", 8.745, 5.908, 15.588], ["Rh", 4.274, 7.201, 15.588], ["Rh", 5.016, 4.202, 17.7], ["Rh", 5.778, 6.765, 17.7], ["Rh", 7.616, 4.824, 17.701], ["Rh", 6.884, 2.255, 17.715], ["Rh", 8.369, 7.415, 17.714], ["Rh", 1.65, 0.958, 17.712], ["Rh", 2.419, 3.531, 17.711], ["Rh", 12.847, 6.121, 17.714], ["Rh", 9.496, 2.911, 17.712], ["Rh", 4.277, 1.606, 17.724], ["Rh", 8.744, 0.311, 17.725], ["Rh", 10.234, 5.482, 17.724], ["Rh", 10.982, 8.061, 17.756], ["Rh", 4.648, 5.692, 19.904], ["Rh", 5.392, 8.274, 19.904], ["Rh", 3.151, 0.529, 19.904], ["Rh", 6.509, 3.76, 19.905], ["Rh", 7.252, 6.338, 19.905], ["Rh", 8.373, 1.824, 19.904], ["Rh", 3.901, 3.114, 19.904], ["Rh", 11.729, 5.046, 19.904], ["Rh", 9.116, 4.402, 19.904], ["Rh", 10.981, 2.466, 19.909], ["Rh", 12.477, 7.626, 19.917], ["Rh", 5.765, 1.182, 19.917], ["Rh", 9.856, 6.982, 19.917], ["Rh", 6.882, 7.843, 22.1], ["Rh", 4.645, 0.101, 22.103], ["Rh", 7.255, 0.744, 22.102], ["Rh", 9.865, 1.388, 22.098], ["Rh", 2.782, 2.039, 22.098], ["Rh", 5.39, 2.682, 22.103], ["Rh", 7.997, 3.327, 22.1], ["Rh", 10.604, 3.971, 22.098], ["Rh", 3.528, 4.619, 22.1], ["Rh", 6.135, 5.263, 22.103], ["Rh", 8.744, 5.908, 22.103], ["Rh", 11.352, 6.553, 22.103], ["Rh", 4.273, 7.199, 22.103]], "upper_crystal": {"fills_the_heights_above_A": 23.206, "vectors_A": [[1.8634, -1.9365, 0.0], [2.6088, 0.6455, 0.0], [1.4907, -0.4303, 2.1943]], "atoms_A": [["Rh", 2.035, -0.547, 22.108]]}}, "run_times": ["r²SCAN relaxation between two leads, in our DFT code (195 atoms): 24 s on one H100.", "r²SCAN transmission in our DFT code (299 atoms): 454 s on one H100.", "PBEsol transmission in our DFT code (299 atoms): 484 s on one H100.", "LAK transmission in our DFT code (299 atoms): 334 s on one H100."]}